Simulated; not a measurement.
{"formula": "CsNiInF6", "space_group": "Imma", "property": "band gap", "method": {"name": "HSE06, without phonons or spin–orbit coupling", "program": "dft", "known_error": "In our tests on 44 magnetic insulators of 3d metals, HSE06 missed the measured gap, mostly an edge of absorption, by 0.7 eV on average, and was usually too wide."}, "notes": ["Excitations within a partly filled d shell can absorb light far below this gap.", "HSE06 with spin–orbit coupling isn't set up here for magnets.", "Spin–orbit coupling, which is left out, may change this gap.", "The remaining notes are on the crystal's structure and ground state.", "r²SCAN+U can choose the wrong magnetic order, or give one to a crystal that really has none."], "structure": {"cell": {"a": 7.44, "b": 7.725, "c": 10.626}, "sites": [["Cs", "4e", 0, 0.25, 0.5953], ["Ni", "4c", 0.25, 0.25, 0.25], ["In", "4a", 0, 0, 0], ["F", "4e", 0, 0.25, 0.3087], ["F", "4e", 0, 0.25, 0.9192], ["F", "16j", 0.2053, 0.0623, 0.1214]], "relaxed_in": "r²SCAN+U (U = 2.4 eV on Ni)", "starting_structure": "a calculated one from the Alexandria database"}, "values": {"band_gap_eV": 4.82, "gap_type": "direct", "valence_top_at": "Γ", "conduction_bottom_at": "Γ", "least_direct_gap_eV": 4.82, "band_gap_with_spin_orbit_eV": null, "sizes_of_the_largest_moments_within_atomic_spheres_μB": {"Ni": 1.75}}, "ground_state": {"method": "r²SCAN+U", "program": "dft", "energy_above_hull_meV_per_atom": 0, "band_gap_eV": 3.87, "magnetic_order": "antiferromagnetic"}, "run_times": {"this_property": ["HSE06 single point with band energies (18 atoms, 16 k-points, bands at 2 k-points, spin-polarised): 19 s on 16 vCPUs (AMD EPYC)."]}}